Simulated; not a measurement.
{"material": "amorphous As₃₉Te₆₁", "family": "selector and phase-change alloys", "design": {"base": "Te", "second": "As", "second_percent": 39, "third": null, "third_percent": 0, "fourth": null, "fourth_percent": 0}, "nominal_atomic_percent": {"As": 39.0, "Te": 61.0}, "method": "A learned potential (a NEP) made 4 melts of about 100 atoms at 1400 K. The DFT code then cooled them on r²SCAN+rVV10's own forces, from 1200 to 300 K at 14 K/ps under 0.3 GPa, at Γ, with large-core PAW datasets, a cutoff of 300 eV, a smearing of 0.15 eV, steps of 12 fs and a loose convergence of the electrons. It then relaxed the atoms and the volume at 0 K, with its usual datasets. The load was chosen to bring six trial glasses near their measured densities when a learned potential cooled them. So fast a quench leaves more disorder than a real glass has, and the composition may really crystallise or unmix. The DFT code calculated the cells in r²SCAN+rVV10 at Γ, without spin. A cell counts as relaxed if no force is over 0.15 eV/Å. A learned potential proposes how the ions follow a strain or a field, and directions in which it slides are pinned. That can leave one cell's modulus a fifth too high. The moduli are Voigt's averages, an upper bound. Neighbours are counted within 0.4 Å of the sum of their covalent radii but not across four-membered rings, and their means are over the atoms. The mean bond length averages each kind of bond's median. The formation energy is from the elements' crystals, in the same build and at the same cutoff but on their own k-meshes, with no correction. The electrons' responses are plain r²SCAN's. ε∞ and the Born charges are by perturbation theory, on a shifted 2×2×2 mesh. The spectrum is the DFT code's, of independent electrons on a 2×2×2 mesh, with the empty bands raised by HSE06's shift. Tauc's line is fitted where α is 100,000 to 400,000 per cm. The index is at 1550 nm, from that spectrum alone. The index leaves out the defects' absorption, below the Tauc gap or under 0.25 eV in r²SCAN. From that cut up to the foot of the range of Tauc's fit, or to 0.2 eV above the cut if that is higher, ε₂ is capped by a curve of Tauc's form, (1 − cut/E)², which is scaled to meet the spectrum there, so that ε₂ falls to zero with no step. That shape is a choice. The index's standard error holds the cut and the cap still. A nearly gapless cell's index can be a fifth from the others'. The gap between a cell's HSE06 levels is left out where its gap at Γ in r²SCAN+rVV10 is under 0.25 eV, as such a cell may have a lower state with spin. In plain r²SCAN the mean gap of the cells whose HSE06 gaps are given is 0.66 eV at Γ, but 0.47 eV on the spectrum's mesh, so a gap at Γ can overstate a cell's band gap.", "check_against_measurements": "None of these values has been checked against measurements.", "density_g_per_cm3": {"mean": 5.297, "standard_error": 0.023, "cells": 4}, "youngs_modulus_gpa": null, "refractive_index": {"mean": 4.002, "standard_error": 0.074, "cells": 4}, "static_dielectric_constant": {"mean": 22.629, "standard_error": 1.648, "cells": 3}, "tauc_gap_ev": {"mean": 0.848, "standard_error": 0.04, "cells": 4}, "mean_coordination": {"mean": 2.445, "standard_error": 0.017, "cells": 4}, "mean_bond_length_angstrom": {"mean": 2.651, "standard_error": 0.004, "cells": 4}, "formation_energy_ev_per_atom": {"mean": 0.109, "standard_error": 0.002, "cells": 4}, "reuss_lower_bound_on_youngs_modulus_gpa": null, "neighbours": {"As": {"As": {"number": 1.41, "median_distance_angstrom": 2.485}, "Te": {"number": 1.596, "median_distance_angstrom": 2.643}}, "Te": {"As": {"number": 1.02, "median_distance_angstrom": 2.643}, "Te": {"number": 1.066, "median_distance_angstrom": 2.807}}}, "spectrum": {"note": "Near and below the gap it includes the defect states that so fast a quench leaves. There one cell's transition can dominate, and so coarse a mesh can exaggerate it.", "photon_energy_ev": [0.3, 0.8, 1.3, 1.8, 2.3, 2.8, 3.3, 3.8], "epsilon_2": [0.0, 2.203, 5.238, 12.004, 15.672, 15.912, 14.823, 12.776]}, "each_cells_hse06_gap_between_levels_at_gamma_ev": [1.07, null, 1.156, 0.562], "hse06_shift_of_the_spectrum_ev": 0.333, "each_cells_refractive_index": [3.801, 4.005, 4.162, 4.03], "notes_on_the_results": {"why_null": "Values of youngs_modulus_gpa and reuss_lower_bound_on_youngs_modulus_gpa that aren't known to be sound are left out.", "remarks": ["Cell 2 gave no response to a field. Its gap in r²SCAN is under 0.25 eV, at Γ or on a 2×2×2 mesh, which is too narrow for a response to a field.", "Cell 4 gave no elastic constants. They came out unstable, which this method's noise can cause.", "HSE06's highest filled and lowest empty levels at Γ may be a defect's.", "HSE06's shift is how much further apart it puts the six levels on each side of the gap, on average, than r²SCAN does.", "Tauc's line is fitted to the cells' mean r²SCAN spectrum of independent electrons, raised by HSE06's shift, where α is 100,000 to 400,000 cm⁻¹.", "The cells that have a spectrum have a mean density of 5.297 g/cm³.", "The index depends on the place and the shape of its cut. With a linear ramp from 0.2 eV below the cut to 0.2 eV above it, in place of the cap, it would be 4.068."]}, "run_times": ["melt and quench on a learned NEP in LAMMPS, and an anneal on PET-MAD-S 1.6, of which only 4 hot melts are used here, 6 runs (98 to 102 atoms): 620 to 680 s each on 4 vCPUs (Intel Xeon).", "r²SCAN+rVV10 dynamics in the DFT code, for one of a quench's four stages, 16 runs (98 to 102 atoms): 126 to 223 s each on one H200.", "r²SCAN+rVV10 relaxation, 4 runs (98 to 102 atoms): 140 to 199 s each on 8 vCPUs (AMD EPYC).", "r²SCAN optical spectrum and HSE06 levels in the DFT code, 4 runs (98 to 102 atoms): 154 to 255 s each on 16 vCPUs (AMD EPYC).", "r²SCAN+rVV10 elastic constants in the DFT code, with the ions' moves proposed by the learned potential PET-MAD-S 1.6, 3 runs (98 to 102 atoms): 191 to 359 s each on 16 vCPUs (AMD EPYC, Intel Xeon).", "r²SCAN response to a field in the DFT code, 3 runs (98 to 102 atoms): 26 to 38 s each on one H100.", "r²SCAN+rVV10 force constants in the DFT code, along moves proposed by the learned potential PET-MAD-S 1.6, 3 runs (98 to 102 atoms): 180 to 412 s each on 16 vCPUs (AMD EPYC, Intel Xeon).", "elastic constants in the DFT code, with no result: 628 s on 16 vCPUs (Intel Xeon)."]}